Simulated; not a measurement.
{"what": "The least recoil energy that knocks AlBr off a surface, as in sputtering and in the ion step of plasma atomic layer etching", "surface": "bare Al(110), then modified (added Br: 4 in the cell, or 4.4 per nm²)", "kick": "It's given to the group AlBr, led by its Al, along the outward normal. All its atoms get the same velocity, whereas a real collision usually hits one. Of a recoil of the Al alone, only 25% would be the motion of the group as a whole, so its threshold could be quite different.", "series": "Other records change the material, its ending, the modifier, its coverage, the kicked atoms or the angle.", "method": "Born–Oppenheimer molecular dynamics in plane-wave PAW DFT, with r²SCAN in VASP, a cutoff of 400 eV and no dipole correction. It has a shifted 2×2 mesh, Gaussian smearing of 0.2 eV, whose free energy it follows, and the PAW files Al and Br.", "search": "The kicked atoms are given one common velocity, and the rest start still, at 0 K. Velocity Verlet moves them on VASP's forces, with no thermostat and a time step that keeps each move under about 0.1 Å. As bonds stretch, the electrons are solved again from spin-polarised starts, and a lower state is taken. A trial near the threshold then goes back to about where that state became the lower. The energy that it still gains is added to the outward motion of the kicked atoms and their ligands. A trial ends once the leading atom has turned back, or has come clear, with whatever it carries, by 2.5 Å more than the covalent radii's sum and at least 4 Å, or by 0.8 Å less once it's over the whole slab and pulled by under 0.2 eV/Å. One that does neither in 1.6 ps or 700 steps, or that nears the slab's next image, counts as not leaving. One that is clear counts as leaving if it has energy to spare. That is its kinetic energy along the normal, less the binding that remains and the numerical drift of the total energy, of which a hot molecule, or one with atoms that weren't kicked, is charged only its rise's share. The binding comes from the slab and the fragment calculated apart, each neutral and as it stands. Kicks are tried until one that takes it off and one that doesn't lie within 6%. That assumes that a stronger kick never does less, which can fail where the atom runs into others or can take them with it. Where that seemed likely, a weaker kick was tried too.", "limits": "This is one site and one direction, and counts only the first flight. What leaves is taken to be neutral, and the electrons stay in their lowest state that was found. Their total spin is free to change, which a real flight may be too quick for, and would then cost more. There are no vibrations, which would spread the threshold, and no spin–orbit coupling, which would lower it for a heavy open-shell atom. It isn't the ion energy at which sputtering begins, since an ion passes on only part of its energy, and that has to be turned outwards.", "check_against_measurements": "Three thresholds in r²SCAN were checked against electron-beam damage. A threshold's largest part is the energy to free an atom, which was checked by 24 elements' cohesive energies, without zero-point or spin–orbit terms. In r²SCAN those are a mean of 0.36 eV (6%) off, and the differences between elements 0.51 eV (25%), of which 94% have the right sign. The three thresholds meet the marks that were set beforehand, but those differences miss theirs, of 20%, so a comparison between elemental solids is rough. Al's own cohesive energy is 3.61 eV, 6.5% over the measured one (Kittel, 2005). Its bonds to other elements weren't checked.", "slab": "Al₆₄Br₄, over 90 Å². The slab was cut from the bulk crystal, with 8 atomic layers. The lowest 3 are held at the bulk's places. The modified layer is the lowest, in r²SCAN+rVV10 in our DFT code, of those that learned potentials proposed after 7,105 trial structures. A plasma leaves a layer that is less ordered, and often thicker. Its lattice is r²SCAN+rVV10's, from our DFT code. Its free atoms were relaxed in r²SCAN in VASP, to a largest force of 0.04 eV/Å.", "threshold_in_r²SCAN": {"eV": 3.07, "between_eV": [2.986, 3.15], "found": "as the middle of those two kicks, to within 2.7%", "the_Al_leaves_just_above_it_as": "AlBr", "ratio_to_the_frozen_removal_energy": 1.22}, "the_kicked_atoms": {"about": "In r²SCAN, before the kick. Bonds are judged by distance, up to 1.25 times the covalent radii's sum, but none is counted between a compound's cations, and only one for an H on a non-metal. Bader's charges scatter by about 0.1 e between like atoms.", "kicked_mass_Da": 106.9, "depth_of_the_Al_under_the_highest_atom_Å": 2.31, "bonds_to_the_rest_Å": {"Al–Al": [2.78, 2.78, 2.81, 2.81, 2.83, 2.86, 2.88]}, "bonds_within_the_group_Å": {"Al–Br": [2.31]}, "Bader_charges_e": {"the_kicked_Al": 0.67, "the_whole_group": -0.1, "mean_of_the_atoms_that_hold_it": {"Al": 0.08}}}, "frozen_removal_energy": {"about": "The energy to take the kicked atoms far away with every atom frozen, theirs and the slab's, as single points on the r²SCAN structure. The slab and the free atoms are each neutral, and each the lowest that a few starting spins led to. The other methods start from r²SCAN's electronic states, and only rVV10 has long-range dispersion. Nothing relaxes, so it's more than a desorption energy.", "eV": {"r²SCAN": 2.52, "r²SCAN+rVV10": 2.81, "PBEsol": 2.58, "RPBE": 1.81}, "the_methods": "agree that it costs energy", "spread_eV": 1.0, "spread_%_of_r²SCAN's": 39.5, "moments_in_r²SCAN_μB": {"free AlBr": 0, "the slab that is left": 0.04}}, "trials_in_r²SCAN": [{"kick_eV": 2.986, "outcome": "the Al turned back", "after_fs": 682, "steps_calculated": 177, "highest_rise_of_the_group's_centre_Å": 3.64, "drift_of_the_total_energy_%_of_the_kick": -0.8}, {"kick_eV": 3.15, "outcome": "AlBr leaves", "after_fs": 460, "steps_calculated": 120, "highest_rise_of_the_group's_centre_Å": 4.36, "kinetic_energy_along_the_normal_eV": 0.1, "binding_that_remains_eV": 0.07, "spare_eV": 0.06, "drift_of_the_total_energy_%_of_the_kick": -0.7}, {"kick_eV": 3.323, "outcome": "AlBr leaves", "after_fs": 366, "steps_calculated": 96, "highest_rise_of_the_group's_centre_Å": 4.43, "kinetic_energy_along_the_normal_eV": 0.28, "binding_that_remains_eV": 0.06, "spare_eV": 0.24, "drift_of_the_total_energy_%_of_the_kick": -0.7}, {"kick_eV": 3.834, "outcome": "AlBr leaves", "after_fs": 199, "steps_calculated": 54, "highest_rise_of_the_group's_centre_Å": 3.61, "kinetic_energy_along_the_normal_eV": 0.9, "binding_that_remains_eV": 0.16, "spare_eV": 0.77, "drift_of_the_total_energy_%_of_the_kick": -0.9}], "the_slowest_flight_that_left": {"about": "In r²SCAN, after the kick of 3.15 eV. The rise, the kinetic energy and the pull are along the normal, for the centre of mass of the kicked atoms with any ligands that hung on them, less any that have broken away. Their moment is that within the PAW spheres, which hold only part of it.", "columns": ["fs", "rise_Å", "kinetic_energy_eV", "the_cell's_potential_energy_eV", "pull_back_eV_per_Å", "moment_μB"], "rows": [[23.21, 0.54, 2.79, 0.33, 1.13, 0.0], [46.58, 1.04, 2.18, 0.9, 1.32, 0.0], [73.85, 1.53, 1.56, 1.48, 1.16, 0.0], [105.02, 2.01, 1.07, 1.9, 0.89, 0.0], [147.87, 2.53, 0.63, 2.35, 0.79, 0.0], [202.41, 3.02, 0.32, 2.66, 0.47, 0.0], [280.33, 3.51, 0.16, 2.54, 0.17, 0.0], [381.62, 4.02, 0.12, 2.66, 0.0, 0.0]], "hardest_pull_eV_per_Å": 1.32, "at_a_rise_of_Å": 1.04, "as_AlBr_comes_clear": {"angle_from_the_normal_deg": 11, "kinetic_energy_of_its_sideways_motion_eV": 0.0, "kinetic_energy_of_its_rotation_and_vibration_eV": 0.02, "kinetic_energy_of_the_slab_eV": 0.31, "largest_move_of_an_atom_of_the_slab_Å": 0.5}}, "tests_of_the_method": {"The frozen removal energy in r²SCAN on a shifted 3×4 mesh": {"eV": 2.54, "difference_eV": 0.02, "difference_%": 0.6}}, "structure": {"about": "In Å, with atoms counted from 0.", "cell": [[11.281, 0.0, 0.0], [0.0, 7.977, 0.0], [0.0, 0.0, 26.2]], "symbols": ["Al", "Al", "Al", "Al", "Al", "Al", "Al", "Al", "Al", "Al", "Al", "Al", "Al", "Al", "Al", "Al", "Al", "Al", "Al", "Al", "Al", "Al", "Al", "Al", "Al", "Al", "Al", "Al", "Al", "Al", "Al", "Al", "Al", "Al", "Al", "Al", "Al", "Al", "Al", "Al", "Al", "Al", "Al", "Al", "Al", "Al", "Al", "Al", "Al", "Al", "Al", "Al", "Al", "Al", "Al", "Al", "Al", "Al", "Al", "Al", "Al", "Al", "Al", "Al", "Br", "Br", "Br", "Br"], "positions": [[1.41, 1.994, 2.0], [1.41, 5.983, 2.0], [4.23, 1.994, 2.0], [4.23, 5.983, 2.0], [7.051, 1.994, 2.0], [7.051, 5.983, 2.0], [9.871, 1.994, 2.0], [9.871, 5.983, 2.0], [2.82, 3.988, 3.41], [2.82, 0.0, 3.41], [5.64, 3.988, 3.41], [5.64, 0.0, 3.41], [8.461, 3.988, 3.41], [8.461, 0.0, 3.41], [0.0, 3.988, 3.41], [0.0, 0.0, 3.41], [4.23, 5.983, 4.82], [4.23, 1.994, 4.82], [7.051, 5.983, 4.82], [7.051, 1.994, 4.82], [9.871, 5.983, 4.82], [9.871, 1.994, 4.82], [1.41, 5.983, 4.82], [1.41, 1.994, 4.82], [5.642, 0.0, 6.236], [5.638, 3.988, 6.236], [8.449, 0.0, 6.25], [8.446, 3.988, 6.239], [-0.009, 0.0, 6.243], [0.009, 3.988, 6.243], [2.834, 0.0, 6.24], [2.831, 3.988, 6.251], [7.044, 1.993, 7.729], [7.044, 5.983, 7.729], [9.861, 1.991, 7.707], [9.86, 5.986, 7.707], [1.42, 1.997, 7.707], [1.42, 5.979, 7.707], [4.237, 1.995, 7.729], [4.237, 5.981, 7.729], [8.441, 3.988, 9.119], [8.461, 0.0, 9.148], [-0.008, 3.988, 9.094], [0.007, -0.001, 9.094], [2.819, 3.988, 9.148], [2.839, -0.001, 9.119], [5.673, 3.988, 9.136], [5.607, 0.0, 9.136], [9.873, 5.992, 10.609], [9.873, 1.984, 10.609], [1.406, 5.972, 10.609], [1.406, 2.004, 10.609], [4.217, 5.953, 10.632], [4.217, 2.023, 10.631], [7.061, 6.011, 10.631], [7.062, 1.965, 10.631], [0.009, -0.001, 11.889], [-0.011, 3.988, 11.89], [2.852, 0.0, 11.926], [2.812, 3.987, 12.01], [5.592, 0.0, 11.869], [5.688, 3.988, 11.869], [8.467, -0.001, 12.009], [8.428, 3.988, 11.927], [-1.413, 3.989, 14.0], [8.541, 0.001, 14.323], [1.415, 7.975, 13.998], [2.74, 3.989, 14.324]], "held_atoms": [0, 1, 2, 3, 4, 5, 6, 7, 8, 9, 10, 11, 12, 13, 14, 15, 16, 17, 18, 19, 20, 21, 22, 23], "kicked_atoms": [59, 67], "direction_of_the_kick": [0, 0, 1], "moves_of_over_0.2_Å_by_the_end_of_the_trial_at_3.15_eV": {"Al 59": [-1.31, 0.0, 4.62], "Br 64": [-0.16, 0.0, -0.13], "Br 65": [-0.18, 0.0, -0.12], "Br 66": [0.49, 0.0, 0.04], "Br 67": [0.06, 0.0, 4.28]}}, "run_times": ["r²SCAN relaxation in VASP (68 atoms): 1,147 s on 32 vCPUs (AMD EPYC).", "single point in VASP (r²SCAN), 7 runs (66 to 68 atoms): 177 to 700 s each on 32 vCPUs (AMD EPYC, Intel Xeon).", "single points of a free atom or molecule in VASP, in several spin states (r²SCAN), 4 runs (2 atoms): 45 to 69 s each on 16 vCPUs (AMD EPYC, Intel Xeon).", "a leg of a r²SCAN trajectory in VASP, 4 runs (68 atoms): 3,884 to 8,807 s each on 32 vCPUs (AMD EPYC, Intel Xeon).", "single points in VASP (r²SCAN, r²SCAN+rVV10, PBEsol, RPBE), 2 runs (66 to 68 atoms): 211 to 229 s each on 32 vCPUs (Intel Xeon).", "single points of a free atom or molecule in VASP, in several spin states (r²SCAN, r²SCAN+rVV10, PBEsol, RPBE) (2 atoms): 94 s on 16 vCPUs (AMD EPYC).", "r²SCAN single point in VASP, with Bader's charges by critic2 (68 atoms): 179 s on 32 vCPUs (AMD EPYC)."]}